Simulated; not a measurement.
{"film": "amorphous InGaZnO₄", "defect": "an oxygen vacancy", "method": "Plane-wave PAW DFT in VASP 6.6.1, with the potentials In_d, Ga_d_GW, Zn, O and H, at 450 eV, in a periodic amorphous cell of about 72 metal atoms, made self-consistent at the one k-point (¼, ¼, ¼). Each run begins with a rough one in PBEsol, which in a charged cell gives a BRMIX warning, as it starts from neutral atoms. Every run is a single point at a structure that r²SCAN relaxed in our DFT code, in a cell that a learned potential had quenched. A defect's structure is a minimum from a search about one site. It needn't be the lowest there, nor its charge the stable one. The cell has one defect for about 100 O, and a uniform background cancels any charge. Its O are matched to the perfect film's by the least movement, which also names any vacant site, and a distance from the defect is from the nearest of that site and its H. r²SCAN and LAK are meta-GGAs, and HSE06 is a screened hybrid. A hyperfine coupling, as ESR or ENDOR sees it, is between the cell's one unpaired electron and a nucleus, with the atoms at rest, scalar relativity and no spin–orbit coupling. It has an isotropic (Fermi contact) part and a dipolar one, and its principal values include both. The core's polarisation is included for O, and left out for the metals. The nuclear g-factors are 5.586 for ¹H, −0.758 for ¹⁷O, 1.231 for ¹¹⁵In, 1.344 for ⁶⁹Ga and 0.350 for ⁶⁷Zn, from PySCF's table. An atom's spin is that within its own sphere, so the atoms' spins add up to less than one, and H's small sphere holds only about 37% of a neutral H atom's. The spread is the share of the atoms over which the spin lies, by the participation ratio of their spins' sizes. The pattern's standard deviation is that in field of all the ESR lines together, resolved splittings included, from the couplings of all the cell's In, Ga and H, taken as those isotopes, over all directions, at a g of 2 and in a much greater field. It isn't one line's width, and where one nucleus gives most of it, ESR may see separate lines. In, Ga and Zn count as bonded to O within 2.65, 2.35 and 2.5 Å, and to H within 2.45, 2.2 and 2.25, and H to O within 1.3.", "film's_making": "The film is modelled by 8 cubic, periodic and stoichiometric cells of 168 atoms, with no surface and no hydrogen of their own. A learned potential cooled each from a melt, at 10 K/ps from 1,900 to 700 K, at no pressure. r²SCAN relaxed the cells to zero pressure, though a cube keeps a shear stress of about 1 GPa, and aged them: it put a vacancy (neutral, and +2) or a proton at each O, or a hydride beside each metal atom, relaxed, undid that and relaxed again, and kept any form that was over 0.04 eV lower with no O–O or metal–metal bond. A wider search can still find lower ones. A sputtered or ALD film isn't made so, and its structure may differ.", "known_errors": "Such a form is almost never the stable one, and many sites have none. Of about 2,100, 99% lay over the mean of the two neighbouring charges in HSE06, and a neutral H atom by 1.7 to 3.2 eV. In eight small radicals in r²SCAN, each element's largest principal values were on average within 3% of those of PySCF with all electrons. In another, whose spin lies in a p orbital of O, r²SCAN's isotropic part there was 50% too large, and HSE06's 4%. At a Zn with spin in its d shell, the core's term that is left out can exceed the isotropic coupling. In six defects' cells in r²SCAN, four k-points moved the largest isotropic coupling by at most 3%, though in three the gap closed, so a larger cell, which wasn't tried, might not hold the electron so. LAK's and HSE06's values are at r²SCAN's structure, and would differ at their own. No second code has repeated a film.", "lab_check": "Against the largest principal values at ten nuclei, of interstitial Zn in ZnSe, H in CaF₂, muonium in MgO and the radicals ZnH, GaO and InO, HSE06's median miss was 5%, with eight within 30%, which passes our bars of 15% and three quarters. r²SCAN's was 5%, and LAK's 6%. But the only Ga and In among them, in GaO and InO, were 46 and 68% too small in HSE06, 30 and 44% in r²SCAN, and 10 and 12% in LAK. We found no measured coupling of a vacancy, or in a film.", "series": "Hyperfine couplings: oxygen vacancies in amorphous InGaZnO₄", "cell": {"name": "cell 5, site 92", "atoms_with_no_defect": "In24 Ga24 Zn24 O96", "side_Å": 12.84, "film's_density_g/cm³": 5.84}, "charge": "+1", "metals_about_the_vacant_site_in_the_perfect_film": "In3Ga", "atoms_within_4_Å_of_the_defect_or_described_below,_by_their_numbers_in_this_cell,_xyz_in_Å": "the vacant site: 0.00 0.00 0.00; In 12: 0.24 1.41 1.50; In 4: -1.60 -1.29 0.94; Ga 32: 1.26 -1.14 -1.59; O 76: -0.02 -0.11 -2.47; In 23: -1.64 0.99 -1.65; O 105: -1.11 2.28 0.03; O 152: -2.77 0.22 -0.06; O 165: -1.56 0.54 2.29; O 77: 0.87 -2.66 -0.64; O 117: 2.58 0.14 -1.26; O 135: 0.10 -2.09 2.02; O 154: 2.17 2.19 0.69; O 142: 1.27 0.26 3.06; O 85: -2.18 -2.43 -0.83; Ga 47: 2.46 2.01 -1.18; O 146: 1.02 2.92 -1.90; Zn 58: -2.87 1.77 1.35; Zn 53: 1.65 -3.24 1.20; Ga 31: 0.29 -1.29 3.67; In 21: -4.80 0.26 -0.70", "about_this_form": ["In r²SCAN this form's highest filled level lies over the conduction edge or within 0.6 eV of it, so in a larger cell the band may take its electrons."], "electrons": "one more than O²⁻, OH⁻, H⁻ and H₂ need", "spin's_spread": {"r²SCAN": 0.213, "LAK": 0.175, "HSE06": 0.141}, "atom_with_the_most_spin_in_its_sphere": {"r²SCAN": "In 12", "LAK": "In 12", "HSE06": "In 12"}, "nuclei,_which_are_any_H_and_the_atoms_with_the_most_spin_or_contact_density": [{"nucleus": "¹¹⁵In of atom 12", "neighbours": "O at 2.11, 2.15, 2.17, 2.19 and 2.24 Å; nearest metal Zn at 3.13 Å", "from_the_defect_Å": 2.07, "in_the_perfect_film": "O at 2.11, 2.11, 2.17, 2.20, 2.21 and 2.28 Å; nearest metal Zn at 3.13 Å", "moved_from_there_Å": 0.06, "spin_in_s,_p_and_d": {"r²SCAN": "0.043 0.017 0.003", "LAK": "0.047 0.022 0.003", "HSE06": "0.054 0.020 0.004"}, "isotropic_coupling_MHz": {"r²SCAN": 1335, "LAK": 1351, "HSE06": 1544}, "principal_values_MHz": {"r²SCAN": [1313, 1314, 1377], "LAK": [1323, 1324, 1406], "HSE06": [1518, 1519, 1594]}}, {"nucleus": "¹¹⁵In of atom 4", "neighbours": "O at 2.11, 2.16, 2.16, 2.18 and 2.27 Å; nearest metal Zn at 3.05 Å", "from_the_defect_Å": 2.26, "in_the_perfect_film": "O at 2.13, 2.17, 2.18, 2.21, 2.25 and 2.27 Å; nearest metal Zn at 3.05 Å", "moved_from_there_Å": 0.13, "spin_in_s,_p_and_d": {"r²SCAN": "0.026 0.010 0.003", "LAK": "0.027 0.012 0.003", "HSE06": "0.033 0.012 0.004"}, "isotropic_coupling_MHz": {"r²SCAN": 808, "LAK": 764, "HSE06": 924}, "principal_values_MHz": {"r²SCAN": [793, 794, 836], "LAK": [746, 747, 800], "HSE06": [906, 908, 960]}}, {"nucleus": "¹⁷O of atom 165", "neighbours_(and_how_many_O_each_metal_has)": "Zn at 2.03 Å (5 O), Zn at 2.09 Å (4 O), In at 2.15 Å (5 O), In at 2.27 Å (5 O)", "from_the_defect_Å": 2.82, "in_the_perfect_film": "Zn at 2.02 Å (5 O), Zn at 2.03 Å (4 O), In at 2.17 Å (6 O), In at 2.27 Å (6 O)", "moved_from_there_Å": 0.11, "spin_in_s,_p_and_d": {"r²SCAN": "0.006 0.033 0.000", "LAK": "0.006 0.037 0.000", "HSE06": "0.007 0.035 0.000"}, "isotropic_coupling_MHz": {"r²SCAN": -53.6, "LAK": -55.5, "HSE06": -63.4}, "principal_values_MHz": {"r²SCAN": [-46.9, -47.2, -66.7], "LAK": [-48.7, -49.1, -68.8], "HSE06": [-55.5, -56.0, -78.7]}}, {"nucleus": "¹⁷O of atom 105", "neighbours_(and_how_many_O_each_metal_has)": "In at 2.08 Å (5 O), In at 2.17 Å (5 O), In at 2.19 Å (5 O), Zn at 2.25 Å (5 O)", "from_the_defect_Å": 2.54, "in_the_perfect_film": "In at 2.05 Å (5 O), Zn at 2.10 Å (5 O), In at 2.17 Å (6 O), In at 2.21 Å (6 O)", "moved_from_there_Å": 0.33, "spin_in_s,_p_and_d": {"r²SCAN": "0.007 0.021 0.000", "LAK": "0.007 0.026 0.000", "HSE06": "0.009 0.020 0.000"}, "isotropic_coupling_MHz": {"r²SCAN": -70.3, "LAK": -70.6, "HSE06": -84.8}, "principal_values_MHz": {"r²SCAN": [-65.3, -66.4, -79.3], "LAK": [-65.4, -66.1, -80.3], "HSE06": [-78.7, -80.3, -95.3]}}, {"nucleus": "¹¹⁵In of atom 23", "neighbours": "O at 2.10, 2.11, 2.12, 2.19 and 2.43 Å; nearest metal Ga at 3.33 Å", "from_the_defect_Å": 2.53, "in_the_perfect_film": "O at 2.11, 2.15, 2.16, 2.17, 2.27 and 2.56 Å; nearest metal Ga at 3.10 Å", "moved_from_there_Å": 0.47, "spin_in_s,_p_and_d": {"r²SCAN": "0.023 0.001 0.000", "LAK": "0.021 -0.001 0.000", "HSE06": "0.027 0.001 0.000"}, "isotropic_coupling_MHz": {"r²SCAN": 724, "LAK": 601, "HSE06": 774}, "principal_values_MHz": {"r²SCAN": [722, 722, 727], "LAK": [599, 599, 605], "HSE06": [772, 773, 779]}}, {"nucleus": "¹¹⁵In of atom 21", "neighbours": "O at 2.04, 2.12, 2.12, 2.14 and 2.29 Å; nearest metal Zn at 2.97 Å", "from_the_defect_Å": 4.86, "in_the_perfect_film": "O at 2.05, 2.08, 2.12, 2.16 and 2.20 Å; nearest metal Zn at 2.96 Å", "moved_from_there_Å": 0.06, "spin_in_s,_p_and_d": {"r²SCAN": "0.007 0.001 0.000", "LAK": "0.006 0.001 0.000", "HSE06": "0.008 0.001 0.000"}, "isotropic_coupling_MHz": {"r²SCAN": 225, "LAK": 186, "HSE06": 217}, "principal_values_MHz": {"r²SCAN": [224, 224, 228], "LAK": [185, 185, 190], "HSE06": [215, 215, 220]}}], "ESR_pattern's_standard_deviation_mT": {"whole": {"r²SCAN": 181.5, "LAK": 174.0, "HSE06": 204.4}, "without_the_nucleus_that_adds_most": {"r²SCAN": 119.1, "LAK": 105.2, "HSE06": 129.2}}, "run_times": ["r²SCAN single point with spin, and hyperfine couplings, in VASP (167 atoms): 2,035 s on 16 vCPUs (AMD EPYC).", "LAK single point with spin, and hyperfine couplings, in VASP (167 atoms): 2,386 s on 16 vCPUs (Intel Xeon).", "HSE06 single point with spin, and hyperfine couplings, in VASP (167 atoms): 3,513 s on 32 vCPUs (AMD EPYC)."]}